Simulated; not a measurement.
{"stack_from_the_bottom_up": "N-terminated rock-salt TaN(111) | C54 TiSi2(001)", "subject": "The electrical resistance and the adhesion of a clean, sharp join of two conductors, as at the floor of a via in a chip's wiring.", "series": ["Sharp joins of C54 TiSi2 and rock-salt TaN (what changes is their faces or their orientation, and with those the strains of the match)", "Sharp joins with N-terminated rock-salt TaN(111) (what changes is the other conductor, and with it the match of the lattices)", "Sharp joins with C54 TiSi2(001) (what changes is the other conductor, and with it the match of the lattices)"], "method": {"structure": "Plane-wave PAW r²SCAN in our DFT code, at 0 K, with a smooth cutoff centred on 510 eV and no spin–orbit coupling. The slab has 98 atoms and 59 Å², with vacuum beyond it and a dipole correction. Its crystals share one plane lattice, at which each bulk was relaxed along the normal. Each lead's outer planes keep that bulk's spacing, and the upper ones move as one block. The rest was relaxed with 12 k-points in the plane and 0.2 eV of Gaussian smearing, without spin.", "search": "The search had two stages. In the first, the learned potentials PET-MAD-XS and PET-MAD tried 360 relaxations and short anneals. Those varied each crystal's translation and twin, and the number of each lead's atoms at its face (by whole formula units), which come from or go to its bulk. They kept only unmixed forms whose crystals stayed near their sites beneath their outermost atoms, of which r²SCAN relaxed 6. But this face of TaN can rebuild, so in the second stage it relaxed 7 starts that were made by a fixed rule. Under a perfect face of the conductor, one Ta atom of the outer plane, or about a third, two thirds or all of them, were lifted 1.9 Å, through the N plane. In another start that N plane was slipped sideways. One more Ta was lifted in the first stage's lowest form, and in the second's for as long as that gained. A slip that ended low was tried with the first stage's other counts of atoms too. On the relaxations' k-points the second stage's lowest ended 0.12 J/m² (7.7% of the work that is given) under the first's, and the lowest on finer k-points is given. Each of those starts had one translation and twin, so a lower form may well exist, and no barrier to rebuilding was calculated. The quoted tests of the search, the relaxed depth and the occupations don't cover a rebuilt form such as this one. The faces' cuts, their orientation and the repeat were chosen, and no deeper mixing or reaction was tried.", "resistance": "Landauer transmission at zero bias between two semi-infinite perfect crystals, from plane-wave PAW DFT in our DFT code, in r²SCAN, PBEsol, LAK (the meta-GGA of Lebeda, Aschebrock and Kümmel) and PBEsol+SOC (with spin–orbit coupling), all on one structure. The junction's potential comes from a slab of 215 atoms, with about 15 Å or more of each crystal, k-points that span 38 Å or more, a Gaussian smearing of 0.1 eV and no search for lower electronic states. Each crystal's potential comes from a bulk run of its own. The plane waves fade out smoothly around 510 eV in r²SCAN, 480 eV in PBEsol, 570 eV in LAK and 480 eV in PBEsol+SOC. The conductance per area, G, is averaged over the electrons' energies at 300 K, with the atoms at rest, and is summed over 100 inequivalent k-points in r²SCAN, on a fixed mesh of 14×14. With G₁ and G₂ the perfect crystals' ballistic conductances, the specific resistance is 1/G − (1/G₁ + 1/G₂)/2, a formula that takes the arriving electrons' directions to be randomised. 1 fΩ m² is 10⁻¹⁵ Ω m².", "adhesion": "The work of adhesion parts two materials. A bare lead is left with a perfect, pure face, for which any atoms come from or go to its bulk. The lower TaN was also relaxed bare from its form in the stack, which ended 0.28 J/m² (18.2% of the work) over that face. Each half keeps the stack's plane lattice, and was shaken and relaxed by r²SCAN, with no search for reconstructions. The energies are single points with 28 k-points and 0.15 eV of smearing, extrapolated to none, each with a search for lower electronic states, which tries other magnetic orders in r²SCAN only. PBEsol and RPBE use r²SCAN's structures, scaled evenly to their own mean volume of the two leads."}, "checks_and_errors": {"resistance": "This method missed its lab check. On sharp joins of 27 pairs of elemental metals, the main method differed from the resistances measured in cold, mostly sputtered multilayers by a factor of 1.8 on average, with 16 too high, and several off by over threefold. A magnet counted by a quarter of the sum of its two spins' resistances. Without the 4 pairs that mix most in those samples the mean factor was 1.6. Where two pairs' measurements differ by over 75%, it ordered them rightly 83% of the time. Through a layer of h-BN it was many orders of magnitude under the one measurement, whose transferred sheet may not have been in clean contact. We found no usable measurement for a conducting liner, a residue or a compound's join. As a second code, SIESTA with TBtrans repeated 88 of our smaller junctions in PBEsol, on the same structures and by the same formula. Of those, 53 had a liner or residue, and 81 were drawn at random. It gave no result on 2 more. It hadn't finished 2 more. Our DFT code's whole resistance differed from SIESTA's by a median 1.9%, and by at most 17%.", "adhesion": "Works of adhesion missed our lab check, on 12 similar pairs, nearly all with Cu. Clean cells at 0 K differed from the measurements, most of which were made hot, by 99% of their size on average (10 too high).", "our_tests_of_these_stacks": "In 12 stacks, longer leads with refined k-points moved the resistance by under 4%, but by 9% through graphene. In eight, denser k-points moved the work by under 1%. Relaxing 4 Å more of each lead moved the work by up to 3%, and the resistance by up to 4% in six joins and by 5, 9 and 21% through three crystalline films. In 12 joins drawn at random, a search of twice the effort from another seed found a form over 0.01 J/m² lower once, by 0.02 J/m². Another orientation can change both values far more. ", "limits": "A real join is often rough, mixed or contaminated. A small repeat has no widely spaced misfit dislocations, and fixes the crystals' orientation and strain. Rock-salt TaN is an exception to that test of the relaxed depth. Against most of our conductors the main method rebuilds this face of TaN, which can raise the resistance severalfold or more, while PBEsol often prefers it whole. A real interface needn't reach its lowest form, so the values are only a rough guide to one."}, "layers_in_r²SCAN": {"lower TaN": {"crystal": "rock salt", "surface_cells": 7, "principal_strains_in_the_plane_percent": [0.3, 0.0], "strain_along_the_normal_percent": -0.2}, "upper TiSi2": {"crystal": "C54", "axes_of_its_indices_A": [4.8, 8.2, 8.5], "surface_cells": 3, "principal_strains_in_the_plane_percent": [0.0, -0.3], "strain_along_the_normal_percent": 0.1, "least_angle_between_its_closest_rows_of_metal_or_Si_atoms_and_those_of_the_crystal_below_deg": 18}, "atoms_added_to_the_lower_and_the_upper_lead's_perfect_face": [0, -3]}, "resistance": {"by_method": {"r²SCAN": {"conductance_per_fOhm_m2": 0.2719, "perfect_crystal's_ballistic_conductance_per_fOhm_m2": {"lower TaN": 1.68, "upper TiSi2": 0.541}, "percent_of_channels_reflected": {"lower TaN": 83.9, "upper TiSi2": 49.7}, "percent_that_must_reflect_for_want_of_a_channel_at_the_same_wavevector_of_this_cell": {"lower TaN": 68.0, "upper TiSi2": 0.0}, "change_in_the_resistance_on_every_other_k_point_percent": 0.4}, "PBEsol": {"conductance_per_fOhm_m2": 0.2797, "perfect_crystal's_ballistic_conductance_per_fOhm_m2": {"lower TaN": 1.69, "upper TiSi2": 0.54}, "percent_of_channels_reflected": {"lower TaN": 83.4, "upper TiSi2": 48.2}, "percent_that_must_reflect_for_want_of_a_channel_at_the_same_wavevector_of_this_cell": {"lower TaN": 68.0, "upper TiSi2": 0.0}, "change_in_the_resistance_on_every_other_k_point_percent": 0.9}, "LAK": {"conductance_per_fOhm_m2": 0.2703, "perfect_crystal's_ballistic_conductance_per_fOhm_m2": {"lower TaN": 1.68, "upper TiSi2": 0.545}, "percent_of_channels_reflected": {"lower TaN": 83.9, "upper TiSi2": 50.4}, "percent_that_must_reflect_for_want_of_a_channel_at_the_same_wavevector_of_this_cell": {"lower TaN": 68.0, "upper TiSi2": 0.0}, "change_in_the_resistance_on_every_other_k_point_percent": 0.6}, "PBEsol+SOC": {"conductance_per_fOhm_m2": 0.2751, "perfect_crystal's_ballistic_conductance_per_fOhm_m2": {"lower TaN": 1.58, "upper TiSi2": 0.539}, "percent_of_channels_reflected": {"lower TaN": 82.6, "upper TiSi2": 49.0}, "percent_that_must_reflect_for_want_of_a_channel_at_the_same_wavevector_of_this_cell": {"lower TaN": 66.0, "upper TiSi2": 0.0}, "change_in_the_resistance_on_every_other_k_point_percent": 1.0}}, "range_across_methods_as_percent_of_their_mean": 5.5, "what_it_adds_to_a_via_of_10_by_10_nm_in_r²SCAN_ohm": 24.6, "specific_resistance_if_the_join_scattered_every_electron_at_random_from_r²SCAN's_leads_fOhm_m2": 1.22, "from_a_separate_search_with_only_the_TaN's_outer_two_planes_free": {"form": "It's that search's lowest form with whole leads, whereas the given form is rebuilt, so the two differ in more than their depth.", "atoms_added_to_the_lower_and_the_upper_lead's_perfect_face": [0, -3]}}, "adhesion": {"lower TaN | upper TiSi2": {"work_of_adhesion_J_m2": {"r²SCAN": 1.51, "PBEsol": 1.83, "RPBE": 1.03}, "work_functions_of_the_parted_faces_in_r²SCAN_eV": {"lower half": 5.37, "upper half": 3.68}}}, "other_low_forms": [{"r²SCAN_energy_over_the_given_form_J_m2": 0.112, "PBEsol_single_point_energy_over_the_given_form_J_m2": 0.072, "RPBE_single_point_energy_over_the_given_form_J_m2": 0.154, "notes": ["It's the lowest relaxed form whose crystals are whole, and rebuilt ones that aren't listed may lie under it."]}, {"r²SCAN_energy_over_the_given_form_J_m2": 0.139, "atoms_added_to_the_lower_and_the_upper_lead's_perfect_face": [0, 0], "notes": ["Its crystals are whole."]}], "with_copper_for_comparison": {"N-terminated rock-salt TaN(111) | Cu(111)": {"work_of_adhesion_J_m2": {"r²SCAN": 1.37, "PBEsol": 1.19, "RPBE": 0.79}, "notes": ["It's that search's lowest form with whole leads, whereas the given form is rebuilt, so the two differ in more than their depth.", "Its TaN's face is rebuilt, and its lowest whole form has 2.51 fΩ m² in r²SCAN.", "In r²SCAN a form that is only 0.008 J/m² higher has 1.32 times this resistance, so the value hangs on which of them forms."]}, "Cu(111) | C54 TiSi2(001)": {"work_of_adhesion_J_m2": {"r²SCAN": 2.52, "PBEsol": 2.77, "RPBE": 1.93}}}, "bonds_and_charges_in_r²SCAN": {"lower TaN | upper TiSi2": {"about": "The lower TaN's first layer here also takes in atoms from beneath its outermost ones, and the spacing counts from the mean height of them all.", "their_ranges_of_heights_A": [1.64, 0.68], "pairs_of_the_two_materials": {"N-Si": {"shortest_A": 1.73, "within_2.18_A": {"per_nm2": 6.8, "mean_A": 1.79}}, "N-Ti": {"shortest_A": 1.99, "within_2.59_A": {"per_nm2": 10.2, "mean_A": 2.12}}, "Ta-Si": {"shortest_A": 2.57, "within_3.07_A": {"per_nm2": 8.5, "mean_A": 2.65}}, "Ta-Ti": {"shortest_A": 2.92, "within_3.48_A": {"per_nm2": 15.3, "mean_A": 3.06}}}, "atoms_at_the_interface": {"lower TaN": {"N": {"atoms": 7, "mean_bader_charge_e": -1.83}, "Ta": {"atoms": 1, "mean_bader_charge_e": 1.32}}, "upper TiSi2": {"Ti": {"atoms": 2, "mean_bader_charge_e": 1.54}, "Si": {"atoms": 4, "mean_bader_charge_e": 0.3}}}}, "the leads' deeper relaxed planes": {"lower TaN": {"Ta": {"atoms": 13, "mean_bader_charge_e": 2.0}, "N": {"atoms": 14, "mean_bader_charge_e": -1.85}}, "upper TiSi2": {"Ti": {"atoms": 6, "mean_bader_charge_e": 1.24}, "Si": {"atoms": 12, "mean_bader_charge_e": -0.61}}}, "net_bader_charge_e_per_nm2": {"lower TaN": -7.5, "upper TiSi2": 7.5}}, "notes": ["At the TaN's face with the upper TiSi2, 1 of the outer plane's 7 Ta atoms in a repeat lies 2.6 Å out from its site, beyond the outer N plane's mean height.", "Its work is counted to the lower of two forms of the bare TaN, rebuilt or as cut, and so needn't be that of a quick cleavage. No cut within the TaN was tried, and one may be weaker.", "The TaN's first layer, whose spacing and charges are given, takes in any Ta that lies as far out as some of its N."], "structure": {"about": "The relaxed slab. Its first 21 atoms and its next 18 are perfect crystal, which the lower and the upper lead continue.", "cell_A": [[8.2451, 0.0, 0.0], [-4.141, 7.1298, 0.0], [0.0, 0.0, 33.0]], "atoms_A": [["Ta", 4.7, 4.086, 9.032], ["Ta", -0.001, 0.012, 9.032], ["Ta", -0.597, 3.067, 9.032], ["Ta", -1.194, 6.123, 9.032], ["Ta", 2.35, 2.049, 9.032], ["Ta", 1.753, 5.104, 9.032], ["Ta", 5.297, 1.03, 9.032], ["N", -2.96, 5.785, 7.766], ["N", 0.584, 1.711, 7.766], ["N", -0.013, 4.767, 7.766], ["N", 3.531, 0.693, 7.766], ["N", 2.934, 3.748, 7.766], ["N", 2.338, 6.804, 7.766], ["N", 5.882, 2.73, 7.766], ["Ta", 3.519, 5.448, 6.5], ["Ta", 7.063, 1.373, 6.5], ["Ta", -1.779, 4.429, 6.5], ["Ta", 1.765, 0.355, 6.5], ["Ta", 1.168, 3.411, 6.5], ["Ta", 0.572, 6.466, 6.5], ["Ta", 4.116, 2.392, 6.5], ["Ti", -2.143, 5.459, 23.142], ["Ti", 1.986, 3.083, 23.142], ["Ti", 6.114, 0.706, 23.142], ["Si", 0.6, 0.676, 23.142], ["Si", 0.588, 5.429, 23.142], ["Si", 4.717, 3.053, 23.142], ["Si", 3.371, 5.49, 23.142], ["Si", -0.745, 3.113, 23.142], ["Si", 3.383, 0.736, 23.142], ["Ti", 1.992, 0.706, 25.274], ["Ti", 1.979, 5.459, 25.274], ["Ti", 6.108, 3.083, 25.274], ["Si", 7.506, 0.736, 25.274], ["Si", -0.752, 5.49, 25.274], ["Si", 3.377, 3.113, 25.274], ["Si", 4.71, 5.429, 25.274], ["Si", 0.594, 3.053, 25.274], ["Si", 4.723, 0.676, 25.274], ["N", 0.504, 1.858, 15.433], ["N", -0.024, 4.878, 15.263], ["N", 3.688, 0.714, 15.222], ["N", 2.945, 3.763, 15.354], ["N", 2.322, 6.8, 15.302], ["N", 5.882, 2.656, 15.163], ["N", -3.039, 5.597, 15.076], ["Ta", 7.066, 1.234, 14.076], ["Ta", -1.831, 4.348, 14.149], ["Ta", 2.266, 0.665, 16.711], ["Ta", 1.162, 3.352, 14.209], ["Ta", 0.535, 6.535, 13.974], ["Ta", 4.028, 2.465, 14.017], ["Ta", 3.477, 5.484, 13.999], ["N", -0.522, 2.996, 12.805], ["N", -1.161, 5.997, 12.764], ["N", 2.298, 2.037, 12.895], ["N", 1.542, 5.009, 12.799], ["N", 5.281, 1.142, 12.734], ["N", 4.863, 4.123, 12.74], ["N", 0.131, 0.064, 12.969], ["Ta", 6.013, 2.741, 11.396], ["Ta", -2.957, 6.007, 11.643], ["Ta", 0.736, 1.597, 11.645], ["Ta", -0.071, 4.655, 11.357], ["Ta", 3.424, 0.653, 11.606], ["Ta", 2.978, 3.809, 11.731], ["Ta", 2.396, 6.734, 11.701], ["N", -1.926, 4.555, 10.266], ["N", 1.775, 0.35, 10.171], ["N", 1.288, 3.327, 10.299], ["N", 0.61, 6.503, 10.314], ["N", 4.075, 2.42, 10.322], ["N", 3.533, 5.444, 10.279], ["N", 7.129, 1.249, 10.3], ["Ti", 1.855, 5.27, 16.493], ["Ti", 5.334, 1.083, 16.419], ["Si", -0.709, 5.4, 16.905], ["Si", 3.795, 3.485, 16.942], ["Si", -0.035, 2.077, 17.094], ["Si", -3.177, 5.553, 16.801], ["Ti", -0.075, 4.166, 18.91], ["Ti", 4.02, 1.898, 18.856], ["Ti", 4.059, 6.76, 18.772], ["Si", -1.429, 6.616, 18.949], ["Si", 2.57, 4.291, 18.864], ["Si", 6.606, 1.933, 18.833], ["Si", 5.54, 4.255, 18.885], ["Si", 1.445, 1.973, 18.893], ["Si", 1.246, 6.686, 18.696], ["Ti", -0.047, 6.644, 20.993], ["Ti", 4.043, 4.29, 20.979], ["Ti", -0.089, 1.88, 20.955], ["Si", -2.829, 6.662, 20.974], ["Si", 1.313, 4.318, 21.032], ["Si", 5.423, 1.933, 21.016], ["Si", -1.49, 4.231, 21.027], ["Si", 2.694, 1.864, 21.028], ["Si", 2.615, 6.621, 20.912]]}, "run_times": ["r²SCAN relaxation of a bulk crystal, in our DFT code, 2 runs (2 to 6 atoms): 6 to 27 s each on 8 vCPUs (AMD EPYC).", "r²SCAN relaxation of the bulk crystals on their common plane lattice, in our DFT code (2 atoms): 82 s on 16 vCPUs (Intel Xeon 6975P-C).", "search for the stack's forms with the learned potentials PET-MAD-XS and PET-MAD, 4 runs (98 to 101 atoms): 482 to 1,081 s each on 16 vCPUs (AMD EPYC, Intel Xeon).", "r²SCAN relaxation of the stack, in our DFT code, 15 runs (98 to 101 atoms): 320 to 3,373 s each on 16 vCPUs (AMD EPYC, Intel Xeon).", "r²SCAN single point of a strained bulk crystal, in our DFT code (6 atoms): 75 s on 16 vCPUs (Intel Xeon).", "r²SCAN relaxation of the stack, in our DFT code, 4 runs (98 to 101 atoms): 36 to 79 s each on one H100.", "r²SCAN relaxation of the stack, in our DFT code, which ended unfinished (98 atoms): 109 s on one H100.", "r²SCAN single point, in our DFT code, 7 runs (45 to 101 atoms): 960 to 2,307 s each on 16 vCPUs (AMD EPYC, Intel Xeon).", "r²SCAN relaxation of one of the parted halves, in our DFT code, 3 runs (45 to 56 atoms): 10 to 22 s each on one H100.", "PBEsol relaxation of a bulk crystal, in our DFT code, 2 runs (2 to 6 atoms): 8 to 28 s each on 16 vCPUs (AMD EPYC, Intel Xeon 6975P-C).", "PBEsol single point, in our DFT code, 4 runs (45 to 98 atoms): 367 to 1,499 s each on 16 vCPUs (AMD EPYC, Intel Xeon).", "RPBE relaxation of a bulk crystal, in our DFT code, 2 runs (2 to 6 atoms): 8 to 38 s each on 16 vCPUs (AMD EPYC, Intel Xeon 6975P-C).", "RPBE single point, in our DFT code, 4 runs (45 to 98 atoms): 165 to 1,548 s each on 16 vCPUs (AMD EPYC, Intel Xeon).", "PBEsol single point of a strained bulk crystal, in our DFT code (6 atoms): 42 s on 16 vCPUs (AMD EPYC).", "RPBE single point of a strained bulk crystal, in our DFT code (6 atoms): 20 s on 16 vCPUs (AMD EPYC 9R45).", "r²SCAN transmission in our DFT code, 5 runs (194 to 218 atoms): 99 to 127 s each on one H100.", "PBEsol transmission in our DFT code, 2 runs (194 to 215 atoms): 93 to 99 s each on one H100.", "LAK transmission in our DFT code, 2 runs (194 to 215 atoms): 119 to 129 s each on one H100.", "PBEsol+SOC transmission in our DFT code, 2 runs (194 to 215 atoms): 521 to 578 s each on one H100."]}